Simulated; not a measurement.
{"series": "On amorphous SiO₂ with 4.1 F per nm², MCl₃ hands one Cl to one Si atom, and leaves with one of the surface's halogen atoms", "what_changes": "the central atom M", "about": "These values are gathered from the members' own records, and the series may have further members that aren't given here. A pair of members is compared in the methods that have both. The methods disagree on it if two put it in opposite orders, each by more than any stated margin, and it's otherwise too close to tell if one is within that margin. Signs are counted likewise. A percentage is null where the mean size is within the margin. Agreement between methods doesn't show that they're right.", "quantities": [{"quantity": "the barrier from the lowest earlier minimum on the surface to the saddle, in eV", "methods_and_checks": ["A model of a step in thermal atomic layer etching. Materials and reagents are varied systematically, so this pair needn't be a known or workable etch. A star marks what is bound to the surface. Each gas is the one written molecule, though some would condense or form dimers, as those of Al and Ga do strongly. Plane-wave PAW DFT on slabs in the DFT code, with no zero-point terms. A learned potential proposed the structures, r²SCAN+rVV10 converged them, and any other method is a single point on those. This sort missed our check against the temperatures at which chlorosilanes begin to exchange Cl for F on fluoride powders, which tests only an order. Over 14 cases, the path's highest point over the free reagent in r²SCAN+rVV10 put 16 of 22 like pairs (73%) in the measured order, where the mark was 75% and chance gives 50%. No other reagent or sort of surface was tested. Si(CH₃)₄, which doesn't react, lay above SiCl₄ on 5 of the 5 fluorides that have both values, where the mark was 5 of 6. No single step's measured barrier was found. RPBE has no dispersion term, so can put a state that dispersion binds, as it does a large adsorbed molecule, far too high. The methods' agreement is therefore also counted without it. A value “on a cluster” is a hybrid's on the slab, corrected to the named method on a cluster that is cut from it, and so isn't independent of that hybrid's. A search with twice the effort and another seed led DFT to a highest saddle or a product over 0.1 eV lower in 8 of 28 repeated cases (by up to 1.19 eV), and to another sort of outcome in 3. On bare oxides alone, it found a lower one in 4 of 7. "], "members": [{"member": "Al", "note": "F* + AlCl₃ → Cl* + AlFCl₂. Al goes to a terminal F of the same Si atom. The Al–F bond is already made at the path's start, and its forming may have a barrier. In r²SCAN+rVV10 this path's own products lie 0.2 eV above the saddle. It's on the prepared surface, which can rebuild to a lower form. Its own record lists a doubt.", "r²SCAN+rVV10": 1.06, "CCSD(T) on a cluster": 1.18, "HSE06-D3(BJ)": 1.11, "rev-vdW-DF2": 0.99, "RPBE": 0.78, "ωB97M-V": 1.1}, {"member": "B", "note": "F* + BCl₃ → Cl* + BFCl₂. B goes to a terminal F of the same Si atom. It's on the prepared surface, which can rebuild to a lower form. Its own record lists a doubt.", "r²SCAN+rVV10": 1.59, "CCSD(T) on a cluster": 1.77, "HSE06-D3(BJ)": 1.64, "rev-vdW-DF2": 1.54, "RPBE": 1.37, "ωB97M-V": 1.61}, {"member": "Ga", "note": "F* + GaCl₃ → Cl* + GaFCl₂. Ga goes to a terminal F of the same Si atom. In r²SCAN+rVV10 this path's own products lie 0.4 eV above the saddle. It's on the prepared surface, which can rebuild to a lower form. Its own record lists a doubt.", "r²SCAN+rVV10": 1.23, "CCSD(T) on a cluster": 1.36, "HSE06-D3(BJ)": 1.28, "rev-vdW-DF2": 1.19, "RPBE": 1.15, "ωB97M-V": 1.28}], "agreement": {"margin": 0.03, "all methods but CCSD(T) on a cluster and RPBE": {"on_each_member's_sign": {"agree": 3, "disagree": 0}, "on_each_pair's_order": {"agree": 3, "disagree": 0}}, "all methods": {"on_each_member's_sign": {"agree": 3, "disagree": 0}, "on_each_pair's_order": {"agree": 3, "disagree": 0}}, "HSE06-D3(BJ) against r²SCAN+rVV10": {"on_each_member's_sign": {"agree": 3, "disagree": 0}, "on_each_pair's_order": {"agree": 3, "disagree": 0}, "mean_difference": 0.05, "mean_absolute_difference_as_percent_of_the_mean_size": 3.9, "mean_absolute_difference_in_changes_between_members_as_percent_of_their_mean_size": 0.0}, "rev-vdW-DF2 against r²SCAN+rVV10": {"on_each_member's_sign": {"agree": 3, "disagree": 0}, "on_each_pair's_order": {"agree": 3, "disagree": 0}, "mean_difference": -0.0533, "mean_absolute_difference_as_percent_of_the_mean_size": 4.1, "mean_absolute_difference_in_changes_between_members_as_percent_of_their_mean_size": 5.7}, "ωB97M-V against r²SCAN+rVV10": {"on_each_member's_sign": {"agree": 3, "disagree": 0}, "on_each_pair's_order": {"agree": 3, "disagree": 0}, "mean_difference": 0.0367, "mean_absolute_difference_as_percent_of_the_mean_size": 2.8, "mean_absolute_difference_in_changes_between_members_as_percent_of_their_mean_size": 5.7}, "CCSD(T) on a cluster against r²SCAN+rVV10": {"on_each_member's_sign": {"agree": 3, "disagree": 0}, "on_each_pair's_order": {"agree": 3, "disagree": 0}, "mean_difference": 0.143, "mean_absolute_difference_as_percent_of_the_mean_size": 11.1, "mean_absolute_difference_in_changes_between_members_as_percent_of_their_mean_size": 11.3}, "RPBE against r²SCAN+rVV10": {"on_each_member's_sign": {"agree": 3, "disagree": 0}, "on_each_pair's_order": {"agree": 3, "disagree": 0}, "mean_difference": -0.193, "mean_absolute_difference_as_percent_of_the_mean_size": 14.9, "mean_absolute_difference_in_changes_between_members_as_percent_of_their_mean_size": 37.7}}}, {"quantity": "the largest rise on the whole way from the reactants to the products, any desorption included, in eV", "methods_and_checks": ["A model of a step in thermal atomic layer etching. Materials and reagents are varied systematically, so this pair needn't be a known or workable etch. A star marks what is bound to the surface. Each gas is the one written molecule, though some would condense or form dimers, as those of Al and Ga do strongly. Plane-wave PAW DFT on slabs in the DFT code, with no zero-point terms. A learned potential proposed the structures, r²SCAN+rVV10 converged them, and any other method is a single point on those. This sort missed our check against the temperatures at which chlorosilanes begin to exchange Cl for F on fluoride powders, which tests only an order. Over 14 cases, the path's highest point over the free reagent in r²SCAN+rVV10 put 16 of 22 like pairs (73%) in the measured order, where the mark was 75% and chance gives 50%. No other reagent or sort of surface was tested. Si(CH₃)₄, which doesn't react, lay above SiCl₄ on 5 of the 5 fluorides that have both values, where the mark was 5 of 6. No single step's measured barrier was found. RPBE has no dispersion term, so can put a state that dispersion binds, as it does a large adsorbed molecule, far too high. The methods' agreement is therefore also counted without it. A value “on a cluster” is a hybrid's on the slab, corrected to the named method on a cluster that is cut from it, and so isn't independent of that hybrid's. A search with twice the effort and another seed led DFT to a highest saddle or a product over 0.1 eV lower in 8 of 28 repeated cases (by up to 1.19 eV), and to another sort of outcome in 3. On bare oxides alone, it found a lower one in 4 of 7. "], "members": [{"member": "Al", "note": "F* + AlCl₃ → Cl* + AlFCl₂. Al goes to a terminal F of the same Si atom. The Al–F bond is already made at the path's start, and its forming may have a barrier. In r²SCAN+rVV10 this path's own products lie 0.2 eV above the saddle. It's on the prepared surface, which can rebuild to a lower form. Its own record lists a doubt.", "r²SCAN+rVV10": 1.23, "CCSD(T) on a cluster": 1.19, "HSE06-D3(BJ)": 1.25, "rev-vdW-DF2": 0.99, "RPBE": 0.81, "ωB97M-V": 1.22}, {"member": "B", "note": "F* + BCl₃ → Cl* + BFCl₂. B goes to a terminal F of the same Si atom. It's on the prepared surface, which can rebuild to a lower form. Its own record lists a doubt.", "r²SCAN+rVV10": 1.59, "CCSD(T) on a cluster": 1.77, "HSE06-D3(BJ)": 1.64, "rev-vdW-DF2": 1.54, "RPBE": 1.71, "ωB97M-V": 1.61}, {"member": "Ga", "note": "F* + GaCl₃ → Cl* + GaFCl₂. Ga goes to a terminal F of the same Si atom. In r²SCAN+rVV10 this path's own products lie 0.4 eV above the saddle. It's on the prepared surface, which can rebuild to a lower form. Its own record lists a doubt.", "r²SCAN+rVV10": 1.62, "CCSD(T) on a cluster": 1.61, "HSE06-D3(BJ)": 1.64, "rev-vdW-DF2": 1.4, "RPBE": 1.53, "ωB97M-V": 1.62}], "agreement": {"margin": 0.03, "all methods but CCSD(T) on a cluster and RPBE": {"on_each_member's_sign": {"agree": 3, "disagree": 0}, "on_each_pair's_order": {"agree": 2, "disagree": 0, "too_close_to_tell": 1}}, "all methods": {"on_each_member's_sign": {"agree": 3, "disagree": 0}, "on_each_pair's_order": {"agree": 2, "disagree": 0, "too_close_to_tell": 1}}, "HSE06-D3(BJ) against r²SCAN+rVV10": {"on_each_member's_sign": {"agree": 3, "disagree": 0}, "on_each_pair's_order": {"agree": 2, "disagree": 0, "too_close_to_tell": 1}, "mean_difference": 0.03, "mean_absolute_difference_as_percent_of_the_mean_size": 2.0, "mean_absolute_difference_in_changes_between_members_as_percent_of_their_mean_size": 7.7}, "rev-vdW-DF2 against r²SCAN+rVV10": {"on_each_member's_sign": {"agree": 3, "disagree": 0}, "on_each_pair's_order": {"agree": 2, "disagree": 0, "too_close_to_tell": 1}, "mean_difference": -0.17, "mean_absolute_difference_as_percent_of_the_mean_size": 11.5, "mean_absolute_difference_in_changes_between_members_as_percent_of_their_mean_size": 48.7}, "ωB97M-V against r²SCAN+rVV10": {"on_each_member's_sign": {"agree": 3, "disagree": 0}, "on_each_pair's_order": {"agree": 2, "disagree": 0, "too_close_to_tell": 1}, "mean_difference": 0.00333, "mean_absolute_difference_as_percent_of_the_mean_size": 0.7, "mean_absolute_difference_in_changes_between_members_as_percent_of_their_mean_size": 7.7}, "CCSD(T) on a cluster against r²SCAN+rVV10": {"on_each_member's_sign": {"agree": 3, "disagree": 0}, "on_each_pair's_order": {"agree": 2, "disagree": 0, "too_close_to_tell": 1}, "mean_difference": 0.0433, "mean_absolute_difference_as_percent_of_the_mean_size": 5.2, "mean_absolute_difference_in_changes_between_members_as_percent_of_their_mean_size": 56.4}, "RPBE against r²SCAN+rVV10": {"on_each_member's_sign": {"agree": 3, "disagree": 0}, "on_each_pair's_order": {"agree": 2, "disagree": 0, "too_close_to_tell": 1}, "mean_difference": -0.13, "mean_absolute_difference_as_percent_of_the_mean_size": 14.2, "mean_absolute_difference_in_changes_between_members_as_percent_of_their_mean_size": 138.5}}}, {"quantity": "the saddle's energy from the gas, in eV", "methods_and_checks": ["A model of a step in thermal atomic layer etching. Materials and reagents are varied systematically, so this pair needn't be a known or workable etch. A star marks what is bound to the surface. Each gas is the one written molecule, though some would condense or form dimers, as those of Al and Ga do strongly. Plane-wave PAW DFT on slabs in the DFT code, with no zero-point terms. A learned potential proposed the structures, r²SCAN+rVV10 converged them, and any other method is a single point on those. This sort missed our check against the temperatures at which chlorosilanes begin to exchange Cl for F on fluoride powders, which tests only an order. Over 14 cases, the path's highest point over the free reagent in r²SCAN+rVV10 put 16 of 22 like pairs (73%) in the measured order, where the mark was 75% and chance gives 50%. No other reagent or sort of surface was tested. Si(CH₃)₄, which doesn't react, lay above SiCl₄ on 5 of the 5 fluorides that have both values, where the mark was 5 of 6. No single step's measured barrier was found. RPBE has no dispersion term, so can put a state that dispersion binds, as it does a large adsorbed molecule, far too high. The methods' agreement is therefore also counted without it. A value “on a cluster” is a hybrid's on the slab, corrected to the named method on a cluster that is cut from it, and so isn't independent of that hybrid's. A search with twice the effort and another seed led DFT to a highest saddle or a product over 0.1 eV lower in 8 of 28 repeated cases (by up to 1.19 eV), and to another sort of outcome in 3. On bare oxides alone, it found a lower one in 4 of 7. "], "members": [{"member": "Al", "note": "F* + AlCl₃ → Cl* + AlFCl₂. Al goes to a terminal F of the same Si atom. The Al–F bond is already made at the path's start, and its forming may have a barrier. In r²SCAN+rVV10 this path's own products lie 0.2 eV above the saddle. It's on the prepared surface, which can rebuild to a lower form. Its own record lists a doubt.", "r²SCAN+rVV10": 0.17, "CCSD(T) on a cluster": 0.33, "HSE06-D3(BJ)": 0.17, "rev-vdW-DF2": 0.28, "RPBE": 0.81, "ωB97M-V": 0.2}, {"member": "B", "note": "F* + BCl₃ → Cl* + BFCl₂. B goes to a terminal F of the same Si atom. It's on the prepared surface, which can rebuild to a lower form. Its own record lists a doubt.", "r²SCAN+rVV10": 1.12, "CCSD(T) on a cluster": 1.3, "HSE06-D3(BJ)": 1.13, "rev-vdW-DF2": 1.16, "RPBE": 1.71, "ωB97M-V": 1.11}, {"member": "Ga", "note": "F* + GaCl₃ → Cl* + GaFCl₂. Ga goes to a terminal F of the same Si atom. In r²SCAN+rVV10 this path's own products lie 0.4 eV above the saddle. It's on the prepared surface, which can rebuild to a lower form. Its own record lists a doubt.", "r²SCAN+rVV10": 0.53, "CCSD(T) on a cluster": 0.72, "HSE06-D3(BJ)": 0.54, "rev-vdW-DF2": 0.66, "RPBE": 1.37, "ωB97M-V": 0.57}], "agreement": {"margin": 0.03, "all methods but CCSD(T) on a cluster and RPBE": {"on_each_member's_sign": {"agree": 3, "disagree": 0}, "on_each_pair's_order": {"agree": 3, "disagree": 0}}, "all methods": {"on_each_member's_sign": {"agree": 3, "disagree": 0}, "on_each_pair's_order": {"agree": 3, "disagree": 0}}, "HSE06-D3(BJ) against r²SCAN+rVV10": {"on_each_member's_sign": {"agree": 3, "disagree": 0}, "on_each_pair's_order": {"agree": 3, "disagree": 0}, "mean_difference": 0.00667, "mean_absolute_difference_as_percent_of_the_mean_size": 1.1, "mean_absolute_difference_in_changes_between_members_as_percent_of_their_mean_size": 1.1}, "rev-vdW-DF2 against r²SCAN+rVV10": {"on_each_member's_sign": {"agree": 3, "disagree": 0}, "on_each_pair's_order": {"agree": 3, "disagree": 0}, "mean_difference": 0.0933, "mean_absolute_difference_as_percent_of_the_mean_size": 15.4, "mean_absolute_difference_in_changes_between_members_as_percent_of_their_mean_size": 9.5}, "ωB97M-V against r²SCAN+rVV10": {"on_each_member's_sign": {"agree": 3, "disagree": 0}, "on_each_pair's_order": {"agree": 3, "disagree": 0}, "mean_difference": 0.02, "mean_absolute_difference_as_percent_of_the_mean_size": 4.4, "mean_absolute_difference_in_changes_between_members_as_percent_of_their_mean_size": 5.3}, "CCSD(T) on a cluster against r²SCAN+rVV10": {"on_each_member's_sign": {"agree": 3, "disagree": 0}, "on_each_pair's_order": {"agree": 3, "disagree": 0}, "mean_difference": 0.177, "mean_absolute_difference_as_percent_of_the_mean_size": 29.1, "mean_absolute_difference_in_changes_between_members_as_percent_of_their_mean_size": 3.2}, "RPBE against r²SCAN+rVV10": {"on_each_member's_sign": {"agree": 3, "disagree": 0}, "on_each_pair's_order": {"agree": 3, "disagree": 0}, "mean_difference": 0.69, "mean_absolute_difference_as_percent_of_the_mean_size": 113.7, "mean_absolute_difference_in_changes_between_members_as_percent_of_their_mean_size": 26.3}}}, {"quantity": "the adsorption energy, in eV", "methods_and_checks": ["A model of a step in thermal atomic layer etching. Materials and reagents are varied systematically, so this pair needn't be a known or workable etch. A star marks what is bound to the surface. Each gas is the one written molecule, though some would condense or form dimers, as those of Al and Ga do strongly. Plane-wave PAW DFT on slabs in the DFT code, with no zero-point terms. A learned potential proposed the structures, r²SCAN+rVV10 converged them, and any other method is a single point on those. This sort missed our check against the temperatures at which chlorosilanes begin to exchange Cl for F on fluoride powders, which tests only an order. Over 14 cases, the path's highest point over the free reagent in r²SCAN+rVV10 put 16 of 22 like pairs (73%) in the measured order, where the mark was 75% and chance gives 50%. No other reagent or sort of surface was tested. Si(CH₃)₄, which doesn't react, lay above SiCl₄ on 5 of the 5 fluorides that have both values, where the mark was 5 of 6. No single step's measured barrier was found. RPBE has no dispersion term, so can put a state that dispersion binds, as it does a large adsorbed molecule, far too high. The methods' agreement is therefore also counted without it. A value “on a cluster” is a hybrid's on the slab, corrected to the named method on a cluster that is cut from it, and so isn't independent of that hybrid's. A search with twice the effort and another seed led DFT to a highest saddle or a product over 0.1 eV lower in 8 of 28 repeated cases (by up to 1.19 eV), and to another sort of outcome in 3. On bare oxides alone, it found a lower one in 4 of 7. "], "members": [{"member": "Al", "note": "F* + AlCl₃ → Cl* + AlFCl₂. The gas is bound as an adduct, by its Al to the surface's F. It's on the prepared surface, which can rebuild to a lower form. Its own record lists a doubt.", "r²SCAN+rVV10": -0.89, "CCSD(T) on a cluster": -0.85, "HSE06-D3(BJ)": -0.94, "rev-vdW-DF2": -0.71, "RPBE": 0.03, "ωB97M-V": -0.9}, {"member": "B", "note": "F* + BCl₃ → Cl* + BFCl₂. It's on the prepared surface, which can rebuild to a lower form. Its own record lists a doubt.", "r²SCAN+rVV10": -0.47, "CCSD(T) on a cluster": -0.47, "HSE06-D3(BJ)": -0.52, "rev-vdW-DF2": -0.38, "RPBE": 0.35, "ωB97M-V": -0.49}, {"member": "Ga", "note": "F* + GaCl₃ → Cl* + GaFCl₂. It's on the prepared surface, which can rebuild to a lower form. Its own record lists a doubt.", "r²SCAN+rVV10": -0.69, "CCSD(T) on a cluster": -0.64, "HSE06-D3(BJ)": -0.75, "rev-vdW-DF2": -0.53, "RPBE": 0.22, "ωB97M-V": -0.71}], "agreement": {"margin": 0.03, "all methods but CCSD(T) on a cluster and RPBE": {"on_each_member's_sign": {"agree": 3, "disagree": 0}, "on_each_pair's_order": {"agree": 3, "disagree": 0}}, "all methods": {"on_each_member's_sign": {"agree": 0, "disagree": 2, "too_close_to_tell": 1}, "on_each_pair's_order": {"agree": 3, "disagree": 0}}, "HSE06-D3(BJ) against r²SCAN+rVV10": {"on_each_member's_sign": {"agree": 3, "disagree": 0}, "on_each_pair's_order": {"agree": 3, "disagree": 0}, "mean_difference": -0.0533, "mean_absolute_difference_as_percent_of_the_mean_size": 7.8, "mean_absolute_difference_in_changes_between_members_as_percent_of_their_mean_size": 2.4}, "rev-vdW-DF2 against r²SCAN+rVV10": {"on_each_member's_sign": {"agree": 3, "disagree": 0}, "on_each_pair's_order": {"agree": 3, "disagree": 0}, "mean_difference": 0.143, "mean_absolute_difference_as_percent_of_the_mean_size": 21.0, "mean_absolute_difference_in_changes_between_members_as_percent_of_their_mean_size": 21.4}, "ωB97M-V against r²SCAN+rVV10": {"on_each_member's_sign": {"agree": 3, "disagree": 0}, "on_each_pair's_order": {"agree": 3, "disagree": 0}, "mean_difference": -0.0167, "mean_absolute_difference_as_percent_of_the_mean_size": 2.4, "mean_absolute_difference_in_changes_between_members_as_percent_of_their_mean_size": 2.4}, "CCSD(T) on a cluster against r²SCAN+rVV10": {"on_each_member's_sign": {"agree": 3, "disagree": 0}, "on_each_pair's_order": {"agree": 3, "disagree": 0}, "mean_difference": 0.03, "mean_absolute_difference_as_percent_of_the_mean_size": 4.4, "mean_absolute_difference_in_changes_between_members_as_percent_of_their_mean_size": 11.9}, "RPBE against r²SCAN+rVV10": {"on_each_member's_sign": {"agree": 0, "disagree": 2, "too_close_to_tell": 1}, "on_each_pair's_order": {"agree": 3, "disagree": 0}, "mean_difference": 0.883, "mean_absolute_difference_as_percent_of_the_mean_size": 129.3, "mean_absolute_difference_in_changes_between_members_as_percent_of_their_mean_size": 23.8}}}, {"quantity": "the reaction energy, in eV", "methods_and_checks": ["A model of a step in thermal atomic layer etching. Materials and reagents are varied systematically, so this pair needn't be a known or workable etch. A star marks what is bound to the surface. Each gas is the one written molecule, though some would condense or form dimers, as those of Al and Ga do strongly. Plane-wave PAW DFT on slabs in the DFT code, with no zero-point terms. A learned potential proposed the structures, r²SCAN+rVV10 converged them, and any other method is a single point on those. This sort missed our check against the temperatures at which chlorosilanes begin to exchange Cl for F on fluoride powders, which tests only an order. Over 14 cases, the path's highest point over the free reagent in r²SCAN+rVV10 put 16 of 22 like pairs (73%) in the measured order, where the mark was 75% and chance gives 50%. No other reagent or sort of surface was tested. Si(CH₃)₄, which doesn't react, lay above SiCl₄ on 5 of the 5 fluorides that have both values, where the mark was 5 of 6. No single step's measured barrier was found. RPBE has no dispersion term, so can put a state that dispersion binds, as it does a large adsorbed molecule, far too high. The methods' agreement is therefore also counted without it. A value “on a cluster” is a hybrid's on the slab, corrected to the named method on a cluster that is cut from it, and so isn't independent of that hybrid's. A search with twice the effort and another seed led DFT to a highest saddle or a product over 0.1 eV lower in 8 of 28 repeated cases (by up to 1.19 eV), and to another sort of outcome in 3. On bare oxides alone, it found a lower one in 4 of 7. "], "members": [{"member": "Al", "note": "F* + AlCl₃ → Cl* + AlFCl₂. It's on the prepared surface, which can rebuild to a lower form. Its own record lists a doubt.", "r²SCAN+rVV10": 0.34, "CCSD(T) on a cluster": 0.34, "HSE06-D3(BJ)": 0.31, "rev-vdW-DF2": 0.28, "RPBE": 0.3, "ωB97M-V": 0.32}, {"member": "B", "note": "F* + BCl₃ → Cl* + BFCl₂. It's on the prepared surface, which can rebuild to a lower form. Its own record lists a doubt.", "r²SCAN+rVV10": -0.03, "CCSD(T) on a cluster": 0.01, "HSE06-D3(BJ)": -0.07, "rev-vdW-DF2": -0.03, "RPBE": -0.02, "ωB97M-V": -0.07}, {"member": "Ga", "note": "F* + GaCl₃ → Cl* + GaFCl₂. It's on the prepared surface, which can rebuild to a lower form. Its own record lists a doubt.", "r²SCAN+rVV10": 0.92, "CCSD(T) on a cluster": 0.96, "HSE06-D3(BJ)": 0.89, "rev-vdW-DF2": 0.86, "RPBE": 0.85, "ωB97M-V": 0.91}], "agreement": {"margin": 0.03, "all methods but CCSD(T) on a cluster and RPBE": {"on_each_member's_sign": {"agree": 2, "disagree": 0, "too_close_to_tell": 1}, "on_each_pair's_order": {"agree": 3, "disagree": 0}}, "all methods": {"on_each_member's_sign": {"agree": 2, "disagree": 0, "too_close_to_tell": 1}, "on_each_pair's_order": {"agree": 3, "disagree": 0}}, "HSE06-D3(BJ) against r²SCAN+rVV10": {"on_each_member's_sign": {"agree": 2, "disagree": 0, "too_close_to_tell": 1}, "on_each_pair's_order": {"agree": 3, "disagree": 0}, "mean_difference": -0.0333, "mean_absolute_difference_as_percent_of_the_mean_size": 7.8, "mean_absolute_difference_in_changes_between_members_as_percent_of_their_mean_size": 1.1}, "rev-vdW-DF2 against r²SCAN+rVV10": {"on_each_member's_sign": {"agree": 2, "disagree": 0, "too_close_to_tell": 1}, "on_each_pair's_order": {"agree": 3, "disagree": 0}, "mean_difference": -0.04, "mean_absolute_difference_as_percent_of_the_mean_size": 9.3, "mean_absolute_difference_in_changes_between_members_as_percent_of_their_mean_size": 6.3}, "ωB97M-V against r²SCAN+rVV10": {"on_each_member's_sign": {"agree": 2, "disagree": 0, "too_close_to_tell": 1}, "on_each_pair's_order": {"agree": 3, "disagree": 0}, "mean_difference": -0.0233, "mean_absolute_difference_as_percent_of_the_mean_size": 5.4, "mean_absolute_difference_in_changes_between_members_as_percent_of_their_mean_size": 3.2}, "CCSD(T) on a cluster against r²SCAN+rVV10": {"on_each_member's_sign": {"agree": 2, "disagree": 0, "too_close_to_tell": 1}, "on_each_pair's_order": {"agree": 3, "disagree": 0}, "mean_difference": 0.0267, "mean_absolute_difference_as_percent_of_the_mean_size": 6.2, "mean_absolute_difference_in_changes_between_members_as_percent_of_their_mean_size": 4.2}, "RPBE against r²SCAN+rVV10": {"on_each_member's_sign": {"agree": 2, "disagree": 0, "too_close_to_tell": 1}, "on_each_pair's_order": {"agree": 3, "disagree": 0}, "mean_difference": -0.0333, "mean_absolute_difference_as_percent_of_the_mean_size": 9.3, "mean_absolute_difference_in_changes_between_members_as_percent_of_their_mean_size": 8.4}}}]}